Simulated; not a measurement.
{"formula": "NpB2C", "space_group": "R-3m", "property": "vacancy", "of": {"defect": "Np vacancy", "charge": 0}, "method": {"name": "r²SCAN supercell, relaxed in a fixed cell", "program": "dft", "known_error": "In 25 pure metals the vacancy's energy was 0.3 eV from the measured one on average and up to 1.1 eV off; no alloy or metallic compound was checked, and of magnetic compounds only two oxides, whose O vacancies were 0.3 and 0.9 eV too high."}, "notes": ["An element's sites are numbered in the order in which the structure lists them.", "The values leave out spin–orbit coupling.", "The remaining notes are on the crystal's structure and ground state.", "A partly filled 5f shell has several states in r²SCAN, and a calculation can end in one that is up to 0.1 eV per atom above the lowest, with another gap and another ranking of the magnetic orders. In our tests, r²SCAN's volumes for metals with moments on uranium, plutonium or americium ran from 6% too small to 15% too large.", "The ground state's moments on neptunium are the spins alone, without the orbital moments that spin–orbit coupling brings. The real moments on neptunium, and their order, may be quite different, and in many such metals they vanish.", "DFT can miss strong correlation in the 5f bands of neptunium, so the real states at the Fermi level may be quite different.", "r²SCAN can give a metal moments that are too large, or that the real one lacks, and can choose the wrong order."], "caution": "The crystal's structure or ground state is in some doubt; see the notes after the results.", "structure": {"cell": {"a": 6.566, "c": 10.968}, "sites": [["Np", "3a", 0, 0, 0], ["Np", "6c", 0, 0, 0.3133], ["B", "18g", 0.2739, 0, 0.5], ["C", "9d", 0.5, 0, 0.5]], "relaxed_in": "r²SCAN", "starting_structure": "a calculated one from the Materials Project"}, "values": {"formation_energy_with_its_atom_put_in_its_element_eV": null, "element_as": null, "change_of_net_moment_muB": null}, "ground_state": {"method": "r²SCAN", "program": "dft", "energy_above_hull_meV_per_atom": 0, "magnetic_order": "antiferromagnetic"}, "notes_on_the_results": {"notes": ["Its energy isn't settled. Its run on the final, finer k-points didn't finish, which leaves only its energy on the relaxation's. The crystal itself has a lower form, into which the defect lets it relax. With the atom put back, the supercell of 96 atoms relaxes to 4 meV per atom under the crystal, or 0.34 eV in all. There C has moved furthest, by 0.04 Å, and to within 0.1 Å the space group is R-3m. In a metal, so small a gain may come from the sampling of k-points. In a supercell of 96 atoms that repeats every 10.7 Å, the calculation gave 3.99 eV for the vacancy on Np1, against α-Np (space group Pnma). The vacancy is set against the supercell relaxed without it, which lies 0.34 eV under the undistorted crystal. The cell's net moment changed by 3.00 μB. A lone vacancy's energy in this crystal may be very different, so nothing here counts as a value. A learned potential (PET-OMat) gave DFT its first guess.", "The remaining notes are on the crystal's structure and ground state.", "In its magnetic order, a distortion shifts atoms by up to 0.02 Å, which is averaged out in the structure that is given."]}, "run_times": {"this_property": ["The learned potential PET-OMat, relaxations of a supercell with a vacancy (95 atoms, 2 defect positions): 98 s on 16 vCPUs (AMD EPYC).", "r²SCAN relaxation in a fixed cell, with its SCF unconverged, 3 runs (18 k-points, spin-polarised): from 5.9 min to 19 min (both of those: 95 atoms) on 16 vCPUs (AMD EPYC), summing to 32 min.", "r²SCAN relaxation in a fixed cell, 3 runs (18 k-points, spin-polarised): from 74 min (95 atoms, 5 steps) to 1.8 h (95 atoms, 8 steps) on 32 vCPUs, summing to 4.6 h.", "r²SCAN single point, 2 runs (24 atoms, spin-polarised): 61 s (72 k-points) and 3.4 min (576 k-points) on 16 vCPUs.", "r²SCAN single point, 3 runs (18 k-points, spin-polarised): from 18 min to 75 min (both of those: 95 atoms) on 32 vCPUs (AMD EPYC), summing to 2.2 h.", "r²SCAN single point, with its SCF unconverged, 3 runs (18 k-points, spin-polarised): from 5.6 min (96 atoms) to 17 min (95 atoms) on 16 vCPUs, summing to 35 min.", "r²SCAN single point, with its SCF unconverged, 2 runs (95 atoms, 144 k-points, spin-polarised): 23 to 46 min each on 32 vCPUs (AMD EPYC).", "r²SCAN single point, out of memory (95 atoms, 144 k-points, spin-polarised): 4 s on 32 vCPUs (AMD EPYC).", "Together these used 275 vCPU-hours.", "Its runs, timed or not, include those on the perfect crystal, but not any shared ones behind its element's energy."]}}